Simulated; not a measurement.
{"formula": "Na4PbGe2Se6", "space_group": "C2", "property": "electric field gradients and quadrupole couplings", "method": {"name": "r²SCAN+rVV10", "program": "dft", "known_error": "In our tests on 74 crystals, 83 quadrupole couplings of various elements lay typically 10% from the measured ones, and within 25% four times in five, though small ones can be far off."}, "notes": ["The gradients are for atoms at rest. Vzz is the tensor's principal value of largest size. A coupling is the size of eQVzz/h, for the isotope's tabulated quadrupole moment Q (Stone, IAEA, INDC(NDS)-0833, 2021). A site's number counts its element's sites in the structure's order.", "Spin–orbit coupling is left out, which can move the gradients at and beside Pb. In our tests it moved some heavy elements' by next to nothing, and Bi's in Bi₂Se₃ by over half.", "We haven't compared a gradient at Pb with measurement, so the known error doesn't cover it.", "The remaining notes are on the crystal's structure and ground state.", "With spin–orbit coupling a gap in r²SCAN+rVV10 is usually too narrow, so it needn't be nearer the real one than the gap without."], "caution": "The crystal's structure or ground state is in some doubt; see the notes after the results.", "structure": {"cell": {"a": 7.087, "b": 12.241, "c": 7.946, "beta": 107.24}, "sites": [["Na", "2a", 0, 0, 0], ["Na", "2a", 0, 0.3218, 0], ["Na", "2a", 0, 0.6523, 0], ["Na", "2b", 0, 0.4906, 0.5], ["Pb", "2b", 0, 0.1593, 0.5], ["Ge", "4c", 0.0517, 0.8251, 0.6593], ["Se", "4c", 0.234, 0.8268, 0.2469], ["Se", "4c", 0.2386, 0.6642, 0.7503], ["Se", "4c", 0.2457, 0.983, 0.7525]], "relaxed_in": "r²SCAN+rVV10", "starting_structure": "a guess, made by putting other elements into another crystal's structure, and relaxing or resizing it with learned potentials"}, "values": {"sites": {"Na1": {"Vzz_1e21_V_per_m2": -0.5, "asymmetry": 0.11, "Vzz_axis": "towards a neighbouring Se", "isotope": "23Na", "quadrupole_coupling_size_MHz": 1.26, "highest_NQR_line_MHz": 0.633}, "Na2": {"Vzz_1e21_V_per_m2": 0.82, "asymmetry": 0.13, "Vzz_axis": "towards a neighbouring Se", "isotope": "23Na", "quadrupole_coupling_size_MHz": 2.06, "highest_NQR_line_MHz": 1.04}, "Na3": {"Vzz_1e21_V_per_m2": -0.41, "asymmetry": 0.17, "Vzz_axis": "towards a neighbouring Se", "isotope": "23Na", "quadrupole_coupling_size_MHz": 1.02, "highest_NQR_line_MHz": 0.514}, "Na4": {"Vzz_1e21_V_per_m2": -0.21, "asymmetry": 0.13, "Vzz_axis": "at 49° to its shortest bond (to Se)", "isotope": "23Na", "quadrupole_coupling_size_MHz": 0.533, "highest_NQR_line_MHz": 0.267}, "Pb": {"Vzz_1e21_V_per_m2": -1.45, "asymmetry": 0.1}, "Ge": {"Vzz_1e21_V_per_m2": -5.45, "asymmetry": 0.1, "isotope": "73Ge", "quadrupole_coupling_size_MHz": 25.8, "highest_NQR_line_MHz": 4.3}, "Se1": {"Vzz_1e21_V_per_m2": 30.6, "asymmetry": 0.37}, "Se2": {"Vzz_1e21_V_per_m2": 30.1, "asymmetry": 0.36}, "Se3": {"Vzz_1e21_V_per_m2": 30.3, "asymmetry": 0.36}}}, "ground_state": {"method": "r²SCAN+rVV10", "program": "dft", "energy_above_hull_meV_per_atom": 0, "magnetic_order": "none"}, "notes_on_the_results": {"notes": ["The remaining notes are on the crystal's structure and ground state.", "Spin–orbit coupling narrows the gap in r²SCAN+rVV10 little, if at all. In our tests on such compounds of Pb, Bi or Po, that gap was typically 20 to 30% narrower than HSE06's, which may itself be too wide."]}, "run_times": {"this_property": ["r²SCAN+rVV10 single point with electric field gradients (13 atoms, 135 k-points): 15 s on 16 vCPUs (AMD EPYC)."]}}